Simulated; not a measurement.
{"formula": "TiV3Ru4", "space_group": "Pmmm", "property": "plasma frequency and Fermi velocity", "method": {"name": "r²SCAN", "program": "The DFT code and BoltzTraP2 26.3.1", "known_error": "In our tests on 28 metals, its plasma frequencies missed the measured ones by 13% in the median and were mostly too high, most of all in the magnets Fe and FeSn, at 1.7 and 2.6 times the measured."}, "notes": ["BoltzTraP2 interpolated the bands from 2070 irreducible k-points. The sums over the Fermi surface are at 300 K, without spin–orbit coupling. The plasma frequency is Drude's, unscreened. All electrons are taken to have one mean free path λ, which isn't calculated. Correlations that make electrons heavier are left out.", "These are the figures of the magnetic order that is given, and can change much with that order.", "The remaining notes are on the crystal's structure and ground state.", "r²SCAN can give a metal moments that are too large, or that the real one lacks, and can choose the wrong order."], "structure": {"cell": {"a": 3.014, "b": 4.256, "c": 8.526}, "sites": [["Ti", "1a", 0, 0, 0], ["V", "1c", 0, 0, 0.5], ["V", "2r", 0, 0.5, 0.2546], ["Ru", "1f", 0.5, 0.5, 0], ["Ru", "1h", 0.5, 0.5, 0.5], ["Ru", "2s", 0.5, 0, 0.2516]], "relaxed_in": "r²SCAN", "starting_structure": "a calculated one from the Alexandria database"}, "values": {"plasma_frequency_eV": 4.95, "rms_fermi_velocity_1e5_m_per_s": 3.66, "resistivity_times_mean_free_path_1e-16_ohm_m2": 8.32, "lowest_plasma_frequency_eV": 4.08, "highest_plasma_frequency_eV": 5.33, "resistivity_times_mean_free_path_along_best_axis_1e-16_ohm_m2": 7.04, "resistivity_times_mean_free_path_along_worst_axis_1e-16_ohm_m2": 12.4, "spin_polarisation_of_current_percent": 20}, "ground_state": {"method": "r²SCAN", "program": "dft", "energy_above_hull_meV_per_atom": 26, "magnetic_order": "ferromagnetic"}, "notes_on_the_results": {"notes": ["The plasma frequency is 5.33 eV along b, 5.33 along a and 4.08 along c, with a root mean square of 4.95.", "The resistivity times λ is 7.04 × 10⁻¹⁶ Ω m² along b, 7.23 along a and 12.4 along c, with a harmonic mean of 8.32.", "The mean plasma frequency is 3.83 eV for the majority spin and 3.14 eV for the minority spin, which add in squares. In these sums the two spins have 0.82 and 0.14 states per eV and atom, with root-mean-square velocities of 3.07 and 6.05 × 10⁵ m/s. With one relaxation time, the current's spin polarisation is 20%, in favour of the majority spin."]}, "run_times": {"this_property": ["r²SCAN single point with band energies, 11 runs (8 atoms, 768 k-points, spin-polarised): from 17 s (bands at 405 k-points) to 29 s (bands at 518 k-points) on 16 vCPUs (AMD EPYC), summing to 4.2 min.", "BoltzTraP2, band interpolation and Boltzmann transport, 4 runs (8 atoms, 26 bands): from 15 s (322 irreducible k-points) to 34 s (2,070 irreducible k-points) on 4 vCPUs (Intel Xeon), summing to 82 s.", "Together these used 72 vCPU-minutes."]}}